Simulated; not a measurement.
{"step": "Al(N(CH3)2)Cl* → AlCl* + N(CH3)2*", "face": "RuAl(100)", "about": "Part of a network of reactions for the thermal atomic layer deposition of RuAl on itself. The slab was cut from the crystal at rev-vdW-DF2's lattice (a = 2.993 Å), and is 8.8 Å thick, with its lowest 57% of atoms held and Al outermost. In rev-vdW-DF2 it had the lowest surface energy of 8 endings of 5 low-index faces that aren't polar, each in its smallest cell, at chemical potentials midway between those of the film's equilibria with its two neighbouring solids. In rev-vdW-DF2's tests of this slab with Cl, CO and an adatom, a finer k-mesh than the energies' moved an energy of adsorption by up to 0.02 eV (0.9%), a wider cell (where the site was the same) by 0.02 eV (0.9%), and more held layers by 0.02 eV (1.2%), where the percentages are of those energies' mean size.", "method": "Plane-wave PAW DFT in our DFT code. rev-vdW-DF2 made the structures and vibrations, from starts that learned potentials proposed, and r²SCAN+rVV10, optB88-vdW and RPBE are single points on those structures. optB88-vdW is close kin to rev-vdW-DF2, so their agreement shows little, and RPBE has no dispersion, so it binds large fragments too weakly. A star marks what is adsorbed. Each fragment is alone in its cell on a clean face, where a film that grows is crowded and rough. Energies are electronic, with no zero-point energy unless they say so. The slab is Al48Ru36, with its lowest 48 atoms held, in a cell of 1.07 nm² by 25 Å, with a dipole correction. Its k-mesh is 2×2 shifted for structures and 3×3 for energies, which are extrapolated from a Gaussian smearing of 0.2 eV. Each energy had a search for lower electronic states. rev-vdW-DF2's also tested for a magnet, and the other methods have spin only where it found one. Wavenumbers are with the slab held still, so by the reduced mass the stretch of a bond to one of its atoms is too low, by up to about half where that atom is much the lighter. Reactants and products are each at their lowest found, and apart, from runs that aren't among those timed here. Atoms count as bonded within 1.22 times the sum of their covalent radii plus 0.1 Å, and hollows of different stacking aren't told apart.", "search": "The learned potential PET-MAD began 18 scans and 40 guesses with the bonds half made, and refined the lowest, which it also tried at 24 other places. Another learned potential climbed from 32 copies of the lowest tops. DFT tried 2 of the lowest paths, and a lower one may exist. Moves between sites and conformers are taken to be faster than the step. One calculator jumped between all these structures, which is the likely cause of any warning on its trajectory's energy.", "known_errors": ["Against 15 barriers of small molecules on Ru, Rh, Ir and NiAl, derived from measurements (three are those of functionals that match molecular beams, one of them RPBE), the mean absolute error was 0.41 eV (46% of the mean size) in rev-vdW-DF2, 0.50 (55%) in r²SCAN+rVV10, 0.35 (39%) in optB88-vdW and 0.16 (18%) in RPBE. On average rev-vdW-DF2 put the 7 from the gas 0.56 eV (77%) too low, the 5 splittings on the surface 0.29 eV (31%) too low and the 3 recombinations 0.28 eV (22%) too high. In rev-vdW-DF2, 29 differences between them of over 0.2 eV (0.87 on average) were 58% off, and 86% had the right sign. So rev-vdW-DF2 missed our pass mark (0.2 eV and 25%, with differences under 50% off and 85% right in sign). RPBE met it. Trends between faces are barely tested. No measured case had a halogen, a precursor or a large ligand, or was on Mo or a silicide.", "In all 26 whole reactions that were checked against tabulated enthalpies (of metal halides, carbonyls and RuO₄), all four methods put the way from the gaseous precursor to the film too far uphill, by a mean 1.6 to 1.9 eV a molecule (47% to 57% of the mean size). Their spread doesn't show this error, and how it's shared among the steps is unknown.", "A random 162 steps were searched again on PET-MAD alone, about three times as hard and from another seed. In rev-vdW-DF2 its top was over 0.1 eV lower (about 14% of a typical barrier) in 24, and that much higher in 11. Only 10 of the lower ones were converged saddles that lead to the products, and those were at most 0.5 eV lower.", "As a test of the program alone, VASP made r²SCAN+rVV10 single points on the same structures for 1099 steps of smaller fragments without spin. Its barriers differed from our DFT code's by a mean 0.004 eV (0.6% of their mean size), and by at most 0.03."], "outcome": "The top is a saddle that was converged on DFT's forces, with a negative curvature along its mode. DFT relaxations from its two sides gave the structures before and after it. Those could stop at 0.05 eV/Å, so either may be a shelf and no true minimum.", "top_above_the_reactants_eV": {"rev-vdW-DF2": 1.05, "r²SCAN+rVV10": 1.39, "optB88-vdW": 1.06, "RPBE": 1.07, "range": "0.34 eV, 30% of their mean size (0.34 eV without RPBE)"}, "reaction_energy_eV": {"rev-vdW-DF2": 0.72, "r²SCAN+rVV10": 1.16, "optB88-vdW": 0.72, "RPBE": 0.68, "range": "0.48 eV, 59% of their mean size (0.44 eV without RPBE)", "signs": "agree"}, "rates": {"about": "By transition-state theory, at kT/h over the highest in free energy of the top and the two sides, with no tunnelling, diffusion or count of equivalent paths. Where two fragments meet, a constant is per site, and is to be multiplied by both coverages. The adsorbate's atoms vibrate harmonically on a rigid slab, with imaginary modes and those under 50 cm⁻¹ raised to that, which understates the entropy of what is loosely bound.", "°C": [200, 300, 400], "forward": {"rev-vdW-DF2_zero_point_change_to_the_top_eV": -0.07, "rev-vdW-DF2_prefactor_over_the_top_at_300_°C_per_s": "7.0e+12", "log10_rate_constant_per_s": {"rev-vdW-DF2": [2.3, 4.2, 5.6], "r²SCAN+rVV10": [-1.2, 1.3, 3.1], "optB88-vdW": [2.3, 4.2, 5.5], "RPBE": [2.1, 4.0, 5.4], "range": [3.5, 2.9, 2.5], "range_without_RPBE": [3.5, 2.9, 2.5]}}, "backward": {"rev-vdW-DF2_zero_point_change_to_the_top_eV": -0.02, "rev-vdW-DF2_prefactor_over_the_top_at_300_°C_per_s": "4.2e+12", "log10_rate_constant_per_s": {"rev-vdW-DF2": [9.3, 9.9, 10.4], "r²SCAN+rVV10": [10.4, 10.8, 11.1], "optB88-vdW": [9.2, 9.8, 10.3], "RPBE": [8.6, 9.3, 9.8], "range": [1.8, 1.5, 1.3], "range_without_RPBE": [1.2, 1.0, 0.8]}}}, "in_rev-vdW-DF2": {"apart": {"Al(N(CH3)2)Cl*": "Al to 4 Al and 1 Ru; N to 1 Al", "AlCl*": "Al to 2 Al; Cl to 1 Al", "N(CH3)2*": "N to 2 Al"}, "along_the_path": {"before": {"eV_against_the_top_on_the_structures_mesh": -1.0, "parting_Al1–N6_Å": 2.0, "bonded": "Al to 4 Al and 1 Ru; N to 1 Al; Cl to 1 Al"}, "top": {"eV_against_the_top_on_the_structures_mesh": 0.0, "parting_Al1–N6_Å": 3.15, "bonded": "Al to 4 Al and 1 Ru; N to 1 Al; Cl to 1 Al"}, "after": {"eV_against_the_top_on_the_structures_mesh": -0.3, "parting_Al1–N6_Å": 3.78, "bonded": "Al to 4 Al and 1 Ru; N to 2 Al; Cl to 1 Al"}}, "at_the_top": {"bonds_to_the_slab_Å": {"Al1–Al(s)": [2.64, 2.69, 2.87, 2.92], "Al1–Ru(s)": [2.69], "N6–Al(s)": [1.93], "Cl11–Al(s)": [2.38]}, "own_bonds_Å": {"C2–N6": 1.46, "N6–C7": 1.46, "Al1–Cl11": 2.4}, "bader_charge_e": -1.06, "bader_charges_e": {"Al1": 0.67, "C2": 0.33, "N6": -1.36, "C7": 0.32, "Cl11": -0.9}, "work_function_eV": {"clean": 3.36, "with_it": 3.85}, "d_band_centre_of_the_bonded_atoms_when_clean_eV": -1.24, "largest_move_of_a_slab_atom_Å": 0.33, "wavenumbers_cm-1": "120i 81 89 93 105 139 158 173 180 209 257 267 288 297 488 916 1023 1064 1106 1117 1197 1375 1387 1398 1410 1429 1447 2838 2846 2877 2890 2907 2961", "structure_Å": "Al1 0.00 0.00 1.75; C2 0.24 -3.86 2.84; H3 0.88 -4.54 3.43; H4 -0.42 -3.32 3.54; H5 -0.41 -4.50 2.20; N6 1.05 -2.96 2.03; C7 2.04 -2.33 2.90; H8 2.69 -3.09 3.37; H9 1.58 -1.73 3.71; H10 2.69 -1.64 2.32; Cl11 -2.10 -0.85 2.56; Ru(s) -0.11 -0.29 -0.93; Al(s) 0.44 -2.47 0.26; Al(s) -0.53 1.96 0.06; Al(s) 2.09 0.18 0.06; Al(s) -2.29 -0.74 0.18"}}, "run_times": ["a search for a fragment's poses with the learned potential PET-MAD (95 atoms): 505 s on 16 vCPUs (Intel Xeon).", "a search for a step's saddles with the learned potential PET-MAD (95 atoms): 991 s on 16 vCPUs (AMD EPYC).", "rev-vdW-DF2 search for a saddle and its ends in our DFT code, with the learned potential PET-MAD choosing the steps (95 atoms): 456 s on 16 vCPUs (AMD EPYC).", "rev-vdW-DF2 relaxation of a slab in our DFT code (84 atoms): 28 s on 16 vCPUs (AMD EPYC).", "rev-vdW-DF2 single point on a slab in our DFT code, with a search for lower electronic states, 3 runs (84 to 95 atoms): 19 to 292 s each on 16 vCPUs (AMD EPYC).", "r²SCAN+rVV10 single point on a slab in our DFT code, with a search for lower electronic states, 2 runs (84 to 95 atoms): 89 to 423 s each on 16 vCPUs (AMD EPYC, Intel Xeon).", "optB88-vdW single point on a slab in our DFT code, with a search for lower electronic states, 2 runs (84 to 95 atoms): 34 to 42 s each on 16 vCPUs (AMD EPYC).", "RPBE single point on a slab in our DFT code, with a search for lower electronic states, 2 runs (84 to 95 atoms): 21 to 55 s each on 16 vCPUs (AMD EPYC, Intel Xeon).", "searches for saddles and their ends with a learned potential, and not DFT (95 atoms): 61 s on one shared H100.", "rev-vdW-DF2 force constants of an adsorbate by finite differences in our DFT code, 2 runs (95 atoms): 730 to 1,211 s each on 16 vCPUs (AMD EPYC, Intel Xeon)."]}